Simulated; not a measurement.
{"formula": "AgMg2InSe4", "space_group": "I-42m", "property": "point defect", "of": {"defect": "Sm on Ag's site"}, "method": {"name": "HSE06 supercell at one k-point, with the atoms held where r²SCAN+rVV10 left them after a search in PBEsol, and corrected for its size, with the 4f electrons of Sm held in the core, as many as Sm³⁺ has", "program": "VASP 6.6.1, with our DFT code for the band gap and the permittivities, and pydefect 0.10.1 for the correction", "known_error": "This sort of defect wasn't checked systematically, but donors' levels deeper than 0.1 eV were 0.3 eV from measured ones on average, and anion vacancies' 0.5 eV; any level at which the 4f shell of Sm gains or loses an electron is missing, and so is any charge that needs one."}, "notes": ["Charges from +2 to 0 were calculated, in a supercell of 48 atoms whose images lie 11.2 Å apart. There, at one mean-value k-point, away from Γ, VASP relaxed eight defect structures with PBEsol, and then, with r²SCAN+rVV10, the best at each charge that the defect held. A relaxation stops, often at its first step in the second functional, once it is predicted to gain under 4 meV more in the first or 8 meV in the second, and that gain is counted. One that runs out of steps may have up to 50 meV left. The size correction (after Kumagai and Oba) uses a static permittivity of 8.0 to 8.3 by axis.", "Only the nearest neighbours are listed, so longer bonds may be left out.", "The remaining notes are on the crystal's structure and ground state.", "r²SCAN+rVV10 puts Cu's and Ag's filled d levels too high, so such a compound's gap is typically 0.6 to 1.1 eV too narrow, and can close."], "caution": "Some of these results are doubtful; see the notes after them.", "structure": {"cell": {"a": 6.051, "c": 11.708}, "sites": [["Ag", "2a", 0, 0, 0], ["Mg", "4d", 0, 0.5, 0.25], ["In", "2b", 0, 0, 0.5], ["Se", "8i", 0.2457, 0.2457, 0.371]], "relaxed_in": "r²SCAN+rVV10", "starting_structure": "a calculated one from the Alexandria database"}, "values": {"host_band_gap_eV": 2.21, "stable_charges": [2, 0], "further_charges_may_be_stable": true, "transition_levels": [{"charges": "+2/0", "above_valence_band_eV": 1.91, "below_conduction_band_eV": 0.3}]}, "ground_state": {"method": "r²SCAN+rVV10", "program": "our DFT code", "energy_above_hull_meV_per_atom": 17, "magnetic_order": "none"}, "notes_on_the_results": {"notes": ["VASP then ran HSE06 on four of the defect's structures and on the perfect cell, with the atoms held. Those are the states that were stable in r²SCAN or might become so, and the hybrid hasn't tested any other charge. The valence-band top is the perfect cell's highest level, moved by r²SCAN's step from its k-point to the true top, and the gap of 2.2 eV is HSE06's by our DFT code.", "As the Fermi level rises through the gap, the defect's charge goes from +2 to 0. (+2/0) lies 1.91 eV above the valence-band top and 0.30 eV below the conduction-band bottom. It takes more than one electron at once (negative U), and there the charge +1 lies 0.15 eV higher by a hydrogen-like estimate. No negative state was found to be stable in the gap.", "Counting from the valence-band top, the study from r²SCAN+rVV10's energies, in the same gap, has (+2/0) at 1.81 eV.", "At a charge of +2, it has 4 Se at 2.77 Å, where Ag had 4 Se at 2.65 Å. At a charge of 0, it has 4 Se at 2.70 to 2.97 Å and 1 In at 3.17 Å, where Ag had 4 Se at 2.65 Å, and lies 0.5 Å off the site, and one In atom has moved 0.8 Å towards the defect's site.", "The 4f electrons of Sm are held in the core, so any band edge, level or trapping that they would bring is left out. No run was made at a negative charge, since the search stops where PBEsol shows no level of the defect's own for more electrons, so such a state isn't ruled out."]}, "run_times": {"this_property": ["Our DFT code, r²SCAN single point, 2 runs (8 atoms): 8 s (75 k-points) and 13 s (200 k-points) on 4 vCPUs (AMD EPYC).", "Our DFT code, r²SCAN single point with band energies, 3 runs (8 atoms): from 8 s (75 k-points, bands at 3 k-points) to 15 s (75 k-points, bands at 49 k-points) on 4 vCPUs (AMD EPYC), summing to 34 s.", "Our DFT code, HSE06 single point (8 atoms, 75 k-points): 34 s on 16 vCPUs (AMD EPYC).", "Our DFT code, r²SCAN DFPT Γ-point phonons, permittivity and Born charges with their ground state (8 atoms, 75 k-points, further k-points of its own for the field's response): 42 s on 16 vCPUs (AMD EPYC).", "pydefect, finite-size charge corrections, 12 runs: 2 to 3 s each on 4 vCPUs (AMD EPYC), summing to 35 s.", "Its runs, timed or not, include those on the perfect crystal, and the semilocal search for the defect's structures."]}}